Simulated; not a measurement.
{"material": "PdGa on 3C-SiC(001)", "family": "contacts to silicon carbide", "design": {"semiconductor": "3C-SiC", "face": "(001)", "contact": "PdGa"}, "name": "PdGa on 3C-SiC(001)", "semiconductor": "3C-SiC", "semiconductor_face": "(001)", "contact": "PdGa", "contact_structure": "relaxed from COD 8103055", "contact_space_group": "P2_13", "spin": "none, so any magnetic order is left out", "terminating_element": null, "segregated_element": null, "method": "Periodic cells of alternating semiconductor and contact, each with two interfaces and its own orientation of the contact, which takes the strain. The learned potential PET-MAD chose each cell's endings and arrangement. Our DFT code then relaxed all but the semiconductor's middle in r²SCAN (PAW, 480 eV). A barrier joins r²SCAN's Fermi level to the bulk's HSE06 band edges through the electrostatic potential in that middle, with spin–orbit coupling in the valence edge. It and the interface energy are means of the cell's two interfaces. The interface energy is against the bulk semiconductor and the strained contact, whose strain energy is the learned potential's, at the chemical potentials given, which are in the middle of any range that is left free, and against the pure element for any added atoms. That with no reservoir has each cell at the potentials that favour it least, of those that the two crystals allow. A relaxation has settled once its forces are under 0.12 eV/Å and the next step promises under 0.03 eV, or once they are under 0.35 eV/Å and two steps have gained under 0.03 eV.", "check_against_measurements": {"summary": "This method failed its comparison with measurements on such contacts. Against 8 published barriers of cleanly laid or reacted contacts on bare 6H-SiC, it was 0.39 eV off (root mean square), and 0.18 eV too high on average. Seven more, on oxygen-covered 3C-SiC, were 0.71 eV too low. Over all 15, the difference between two contacts was 0.51 eV off, which is worse than the 0.41 eV of predicting none, and had the right sign in only 12 of 23 pairs that differ by 0.2 eV or more. Most compounds, and interface energies, are unchecked. The calculated gaps are 0.11 to 0.14 eV under the measured ones in Hara's thesis (Kyoto University). So these values are this method's, and aren't known to be a real contact's.", "properties": {}}, "notes": ["every interface is clean and at 0 K; the search lets the outer 3 to 4 Å of each crystal mix, which for a reactive metal can take up most or all of the contact, as that may be only 11 Å thick", "the search is short and can miss the lowest arrangement, and the barriers have no image lowering or band bending", "the k-mesh is shifted to leave out the zone's centre, so states at a band's very edge aren't sampled; a negative barrier means that the Fermi level lies in the band, and its size is rough", "VASP supplied the band edges' small steps from the k-mesh to the true extrema, and the spin–orbit shift"], "electron_barrier_eV": 0.57, "hole_barrier_eV": 1.65, "hse06_band_gap_eV": 2.22, "interface_energy_J_per_m2": 1.98, "interface_energy_with_no_reservoir_J_per_m2": 2.45, "values_are": "means over the cells", "cells_without_a_result": 0, "barrier_standard_error_eV": 0.19, "barrier_standard_error_is": "from the 0.27 eV by which such a contact's cells usually scatter", "chemical_potentials_against_the_elements_eV": {"Si": -0.36, "C": -0.36, "Pd": -0.66, "Ga": -0.66}, "cells": [{"contact_face": "(100)", "contact_strains_percent": [-0.8, -0.8], "area_angstrom2": 47.4, "formula": "C45Ga22Pd25Si50", "electron_barrier_eV": 0.59, "hole_barrier_eV": 1.63, "interface_energy_J_per_m2": 1.95, "k_mesh": [4, 4, 1], "largest_force_eV_per_angstrom": 0.091, "relaxation_settled": true, "thickest_mixed_layer_angstrom": 0.0, "contact_atoms": 47, "contact_atoms_over_3.6_angstrom_from_the_semiconductors": 32, "structure_from_the_learned_potential": {"lattice_angstrom": [[3.079, 6.157, 0.0], [-6.157, 3.079, 0.0], [-2.865, 1.667, 36.379]], "species": ["Pd", "Pd", "Ga", "Ga", "Pd", "Ga", "Ga", "Pd", "Pd", "Pd", "Pd", "Si", "Si", "Si", "Si", "Si", "C", "C", "C", "C", "C", "Si", "Si", "Si", "Si", "Si", "C", "C", "C", "C", "C", "Si", "Si", "Si", "Si", "Si", "C", "C", "C", "C", "C", "Si", "Si", "Si", "Si", "Si", "C", "C", "C", "C", "C", "Si", "Si", "Si", "Si", "Si", "C", "C", "C", "C", "C", "Si", "Si", "Si", "Si", "Si", "C", "C", "C", "C", "C", "Si", "Si", "Si", "Si", "Si", "C", "C", "C", "C", "C", "Si", "Si", "Si", "Si", "Si", "C", "C", "C", "C", "C", "Si", "Si", "Si", "Si", "Si", "C", "C", "C", "C", "C", "Si", "Si", "Si", "Si", "Si", "Pd", "Ga", "Pd", "Ga", "Ga", "Ga", "Pd", "Pd", "Pd", "Pd", "Ga", "Ga", "Ga", "Ga", "Pd", "Pd", "Pd", "Pd", "Ga", "Ga", "Ga", "Ga", "Pd", "Pd", "Pd", "Pd", "Ga", "Ga", "Ga", "Ga", "Pd", "Pd", "Pd", "Pd", "Ga", "Ga"], "cartesian_positions_angstrom": [[-3.066, 6.304, -14.571], [-1.414, 1.727, -14.407], [0.539, 3.366, -14.382], [-1.029, 8.057, -14.405], [1.22, 5.359, -13.003], [-1.166, 5.598, -12.899], [0.346, 0.692, -12.759], [-3.364, 4.602, -12.19], [-2.702, 7.485, -12.101], [-2.969, 1.72, -12.113], [-0.192, 3.182, -11.842], [1.613, 4.594, -10.511], [-1.689, 4.566, -10.389], [-1.496, 1.595, -10.325], [-4.732, 4.648, -10.325], [-1.383, 7.718, -10.29], [1.558, 6.131, -9.335], [1.547, 3.117, -9.268], [-1.516, 6.129, -9.289], [-4.633, 3.096, -9.238], [-1.576, 3.1, -9.195], [0.023, 6.138, -8.202], [-3.068, 6.163, -8.182], [3.062, 6.147, -8.18], [0.001, 3.106, -8.164], [-3.101, 3.093, -8.132], [-0.007, 1.543, -7.097], [-0.005, 7.681, -7.094], [-3.076, 7.695, -7.086], [0.011, 4.63, -7.075], [-3.084, 4.637, -7.072], [-1.541, 1.54, -5.996], [-4.626, 4.622, -5.988], [-1.539, 7.692, -5.991], [-1.538, 4.626, -5.987], [1.545, 4.62, -5.985], [-4.618, 3.078, -4.905], [1.536, 3.081, -4.899], [1.541, 6.161, -4.902], [-1.54, 3.08, -4.906], [-1.54, 6.159, -4.898], [0.0, 6.157, -3.81], [-3.079, 3.079, -3.81], [-3.079, 6.157, -3.81], [0.0, 0.0, -3.81], [0.0, 3.079, -3.81], [-3.079, 1.539, -2.721], [-3.079, 4.618, -2.721], [-3.079, 7.696, -2.721], [0.0, 1.539, -2.721], [0.0, 4.618, -2.721], [1.539, 4.618, -1.633], [-1.539, 1.539, -1.633], [-1.539, 4.618, -1.633], [-1.539, 7.696, -1.633], [-4.618, 4.618, -1.633], [1.539, 6.157, -0.544], [-1.539, 3.079, -0.544], [-1.539, 6.157, -0.544], [-4.618, 3.079, -0.544], [1.539, 3.079, -0.544], [-3.079, 6.157, 0.544], [0.0, 0.0, 0.544], [0.0, 3.079, 0.544], [0.0, 6.157, 0.544], [-3.079, 3.079, 0.544], [-3.079, 7.696, 1.633], [0.0, 1.539, 1.633], [0.0, 4.618, 1.633], [-3.079, 1.539, 1.633], [-3.079, 4.618, 1.633], [-1.539, 4.618, 2.721], [-1.539, 7.696, 2.721], [-4.618, 4.618, 2.721], [1.539, 4.618, 2.721], [-1.539, 1.539, 2.721], [-1.539, 6.157, 3.81], [-4.618, 3.079, 3.81], [1.539, 3.079, 3.81], [1.539, 6.157, 3.81], [-1.539, 3.079, 3.81], [0.002, 3.07, 4.897], [0.002, 6.163, 4.895], [-3.081, 3.071, 4.898], [-3.08, 6.158, 4.898], [0.001, 0.0, 4.897], [0.016, 4.62, 5.968], [-3.108, 4.609, 5.979], [-3.053, 7.706, 5.998], [-0.019, 1.526, 6.003], [-3.072, 1.539, 6.011], [-1.545, 4.616, 7.014], [1.56, 4.614, 7.062], [-4.649, 4.605, 7.091], [-1.517, 7.698, 7.116], [-1.544, 1.536, 7.12], [-1.528, 6.128, 8.118], [1.523, 3.078, 8.127], [-1.561, 3.102, 8.128], [1.568, 6.145, 8.217], [-4.618, 3.084, 8.266], [-3.079, 5.928, 9.176], [-0.031, 3.411, 9.191], [-0.013, 5.806, 9.213], [-3.032, 3.487, 9.288], [-3.082, 9.014, 9.322], [-3.089, 7.394, 11.068], [-0.473, 7.277, 11.094], [-1.603, 2.838, 11.202], [1.046, 2.574, 11.324], [-0.827, 0.454, 11.921], [-2.393, 5.067, 12.042], [-4.318, 3.339, 12.128], [0.297, 4.938, 12.145], [-1.462, 6.922, 13.542], [0.051, 2.264, 13.633], [-4.04, 7.086, 13.644], [-2.514, 2.436, 13.685], [-0.679, 4.661, 14.533], [-5.3, 3.101, 14.538], [1.29, 6.324, 14.627], [-3.333, 4.782, 14.618], [-3.148, 7.401, 16.054], [-1.608, 2.796, 16.067], [0.96, 2.62, 16.116], [-0.587, 7.241, 16.093], [-0.868, 0.414, 17.031], [-2.425, 5.039, 17.039], [0.249, 4.907, 17.058], [-4.371, 3.361, 17.07], [0.072, 2.276, 18.526], [-1.47, 6.901, 18.511], [-4.055, 7.044, 18.58], [-2.501, 2.444, 18.584], [-0.681, 4.628, 19.435], [-5.272, 3.113, 19.498], [1.314, 6.33, 19.529], [-3.323, 4.775, 19.556], [-3.156, 7.408, 20.945], [-1.595, 2.765, 21.011], [0.962, 2.562, 21.2], [-0.58, 7.239, 21.024]]}, "structure_relaxed_in_r2scan": {"lattice_angstrom": [[3.079, 6.157, 0.0], [-6.157, 3.079, 0.0], [-2.897, 1.65, 36.333]], "species": ["Pd", "Pd", "Ga", "Ga", "Pd", "Ga", "Ga", "Pd", "Pd", "Pd", "Pd", "Si", "Si", "Si", "Si", "Si", "C", "C", "C", "C", "C", "Si", "Si", "Si", "Si", "Si", "C", "C", "C", "C", "C", "Si", "Si", "Si", "Si", "Si", "C", "C", "C", "C", "C", "Si", "Si", "Si", "Si", "Si", "C", "C", "C", "C", "C", "Si", "Si", "Si", "Si", "Si", "C", "C", "C", "C", "C", "Si", "Si", "Si", "Si", "Si", "C", "C", "C", "C", "C", "Si", "Si", "Si", "Si", "Si", "C", "C", "C", "C", "C", "Si", "Si", "Si", "Si", "Si", "C", "C", "C", "C", "C", "Si", "Si", "Si", "Si", "Si", "C", "C", "C", "C", "C", "Si", "Si", "Si", "Si", "Si", "Pd", "Ga", "Pd", "Ga", "Ga", "Ga", "Pd", "Pd", "Pd", "Pd", "Ga", "Ga", "Ga", "Ga", "Pd", "Pd", "Pd", "Pd", "Ga", "Ga", "Ga", "Ga", "Pd", "Pd", "Pd", "Pd", "Ga", "Ga", "Ga", "Ga", "Pd", "Pd", "Pd", "Pd", "Ga", "Ga"], "cartesian_positions_angstrom": [[-3.027, 6.324, -14.565], [-1.366, 1.743, -14.334], [0.563, 3.396, -14.384], [-0.977, 8.07, -14.416], [1.219, 5.384, -12.968], [-1.164, 5.636, -12.948], [0.35, 0.717, -12.726], [-3.335, 4.582, -12.242], [-2.728, 7.487, -12.072], [-2.979, 1.718, -12.119], [-0.245, 3.239, -11.85], [1.57, 4.593, -10.5], [-1.693, 4.556, -10.391], [-1.508, 1.58, -10.321], [-4.717, 4.634, -10.352], [-1.37, 7.713, -10.29], [1.553, 6.121, -9.313], [1.542, 3.101, -9.266], [-1.522, 6.12, -9.287], [-4.629, 3.09, -9.233], [-1.57, 3.093, -9.185], [0.018, 6.129, -8.194], [-3.073, 6.159, -8.182], [3.065, 6.137, -8.178], [-0.001, 3.1, -8.163], [-3.099, 3.09, -8.129], [-0.007, 1.536, -7.092], [-0.008, 7.678, -7.088], [-3.076, 7.689, -7.078], [0.011, 4.623, -7.067], [-3.083, 4.632, -7.066], [-1.542, 1.537, -5.998], [-4.626, 4.62, -5.99], [-1.54, 7.688, -5.991], [-1.537, 4.623, -5.986], [1.544, 4.616, -5.984], [-4.617, 3.076, -4.903], [1.536, 3.077, -4.896], [1.542, 6.158, -4.899], [-1.541, 3.077, -4.904], [-1.54, 6.157, -4.894], [0.0, 6.157, -3.81], [-3.079, 3.079, -3.81], [-3.079, 6.157, -3.81], [0.0, 0.0, -3.81], [0.0, 3.079, -3.81], [-3.079, 1.539, -2.721], [-3.079, 4.618, -2.721], [-3.079, 7.696, -2.721], [0.0, 1.539, -2.721], [0.0, 4.618, -2.721], [1.539, 4.618, -1.633], [-1.539, 1.539, -1.633], [-1.539, 4.618, -1.633], [-1.539, 7.696, -1.633], [-4.618, 4.618, -1.633], [1.539, 6.157, -0.544], [-1.539, 3.079, -0.544], [-1.539, 6.157, -0.544], [-4.618, 3.079, -0.544], [1.539, 3.079, -0.544], [-3.079, 6.157, 0.544], [0.0, 0.0, 0.544], [0.0, 3.079, 0.544], [0.0, 6.157, 0.544], [-3.079, 3.079, 0.544], [-3.079, 7.696, 1.633], [0.0, 1.539, 1.633], [0.0, 4.618, 1.633], [-3.079, 1.539, 1.633], [-3.079, 4.618, 1.633], [-1.539, 4.618, 2.721], [-1.539, 7.696, 2.721], [-4.618, 4.618, 2.721], [1.539, 4.618, 2.721], [-1.539, 1.539, 2.721], [-1.539, 6.157, 3.81], [-4.618, 3.079, 3.81], [1.539, 3.079, 3.81], [1.539, 6.157, 3.81], [-1.539, 3.079, 3.81], [0.003, 3.073, 4.898], [0.002, 6.167, 4.899], [-3.081, 3.075, 4.901], [-3.079, 6.16, 4.903], [0.001, 0.002, 4.899], [0.018, 4.624, 5.964], [-3.108, 4.612, 5.979], [-3.05, 7.71, 5.993], [-0.018, 1.53, 5.994], [-3.068, 1.546, 6.008], [-1.543, 4.619, 7.01], [1.565, 4.621, 7.056], [-4.657, 4.614, 7.09], [-1.511, 7.704, 7.115], [-1.539, 1.545, 7.122], [-1.529, 6.132, 8.1], [1.526, 3.09, 8.114], [-1.551, 3.11, 8.126], [1.573, 6.15, 8.211], [-4.618, 3.097, 8.271], [-3.078, 5.958, 9.178], [-0.015, 3.398, 9.203], [-0.017, 5.826, 9.198], [-3.021, 3.49, 9.291], [-3.08, 9.001, 9.323], [-3.08, 7.408, 11.067], [-0.461, 7.23, 11.147], [-1.628, 2.832, 11.18], [1.018, 2.545, 11.346], [-0.839, 0.413, 12.004], [-2.424, 5.059, 12.078], [-4.298, 3.332, 12.164], [0.282, 4.89, 12.175], [-1.476, 6.897, 13.517], [0.017, 2.232, 13.626], [-4.043, 7.081, 13.644], [-2.516, 2.418, 13.705], [-0.698, 4.66, 14.546], [-5.313, 3.084, 14.537], [1.246, 6.315, 14.665], [-3.364, 4.787, 14.623], [-3.132, 7.4, 16.032], [-1.602, 2.826, 16.061], [0.956, 2.629, 16.106], [-0.572, 7.245, 16.13], [-0.862, 0.409, 17.01], [-2.424, 5.038, 17.025], [0.277, 4.884, 17.096], [-4.353, 3.358, 17.067], [0.051, 2.245, 18.492], [-1.49, 6.864, 18.5], [-4.067, 7.03, 18.58], [-2.521, 2.443, 18.583], [-0.709, 4.615, 19.418], [-5.281, 3.105, 19.464], [1.289, 6.352, 19.538], [-3.355, 4.777, 19.572], [-3.121, 7.412, 20.908], [-1.558, 2.778, 21.015], [0.977, 2.561, 21.178], [-0.567, 7.276, 21.012]]}}, {"contact_face": "(100)", "contact_strains_percent": [-0.8, -0.8], "area_angstrom2": 47.4, "formula": "C45Ga24Pd24Si50", "electron_barrier_eV": 0.55, "hole_barrier_eV": 1.67, "interface_energy_J_per_m2": 2.01, "rough_electron_barriers_at_the_semiconductors_upper_and_lower_faces_from_the_field_in_its_middle_eV": [0.49, 0.6], "k_mesh": [4, 4, 1], "largest_force_eV_per_angstrom": 0.058, "relaxation_settled": true, "thickest_mixed_layer_angstrom": 0.0, "contact_atoms": 48, "contact_atoms_over_3.6_angstrom_from_the_semiconductors": 32, "structure_from_the_learned_potential": {"lattice_angstrom": [[3.079, 6.157, 0.0], [-6.157, 3.079, 0.0], [-2.032, 1.348, 36.679]], "species": ["Ga", "Ga", "Pd", "Pd", "Pd", "Pd", "Ga", "Ga", "Ga", "Pd", "Ga", "Pd", "Si", "Si", "Si", "Si", "Si", "C", "C", "C", "C", "C", "Si", "Si", "Si", "Si", "Si", "C", "C", "C", "C", "C", "Si", "Si", "Si", "Si", "Si", "C", "C", "C", "C", "C", "Si", "Si", "Si", "Si", "Si", "C", "C", "C", "C", "C", "Si", "Si", "Si", "Si", "Si", "C", "C", "C", "C", "C", "Si", "Si", "Si", "Si", "Si", "C", "C", "C", "C", "C", "Si", "Si", "Si", "Si", "Si", "C", "C", "C", "C", "C", "Si", "Si", "Si", "Si", "Si", "C", "C", "C", "C", "C", "Si", "Si", "Si", "Si", "Si", "C", "C", "C", "C", "C", "Si", "Si", "Si", "Si", "Si", "Pd", "Pd", "Ga", "Ga", "Pd", "Ga", "Ga", "Pd", "Pd", "Pd", "Ga", "Ga", "Ga", "Ga", "Pd", "Pd", "Pd", "Pd", "Ga", "Ga", "Ga", "Ga", "Pd", "Pd", "Pd", "Pd", "Ga", "Ga", "Ga", "Ga", "Pd", "Pd", "Pd", "Pd", "Ga", "Ga"], "cartesian_positions_angstrom": [[-1.546, 1.107, -14.774], [-3.073, 5.744, -14.704], [-1.401, 3.783, -14.719], [-2.927, 8.394, -14.632], [-3.398, 2.019, -13.277], [1.266, 3.598, -13.165], [-0.517, 5.622, -13.127], [-5.094, 4.061, -12.976], [-1.047, 2.746, -12.444], [1.768, 6.293, -12.261], [-2.67, 7.398, -12.178], [-2.763, 4.711, -12.17], [-4.391, 4.615, -10.413], [1.124, 4.657, -10.403], [-1.214, 7.707, -10.286], [-1.906, 1.51, -10.283], [-1.316, 4.63, -10.267], [1.528, 3.08, -9.363], [-4.603, 3.121, -9.29], [1.511, 6.137, -9.23], [-1.541, 3.062, -9.227], [-1.517, 6.176, -9.208], [3.076, 6.16, -8.211], [-3.088, 6.184, -8.209], [0.01, 3.048, -8.188], [-3.075, 3.104, -8.147], [-0.001, 6.154, -8.107], [-3.083, 7.707, -7.105], [0.008, 1.526, -7.094], [-3.088, 4.648, -7.09], [0.004, 4.589, -7.075], [-3.082, 1.558, -7.06], [-1.543, 4.619, -5.991], [1.543, 4.616, -5.991], [-4.619, 4.621, -5.99], [-1.549, 7.701, -5.988], [-1.532, 1.543, -5.988], [-4.62, 3.082, -4.901], [1.541, 3.079, -4.901], [1.54, 6.157, -4.904], [-1.54, 3.081, -4.901], [-1.54, 6.159, -4.904], [0.0, 6.157, -3.81], [-3.079, 3.079, -3.81], [-3.079, 6.157, -3.81], [0.0, 0.0, -3.81], [0.0, 3.079, -3.81], [-3.079, 1.539, -2.721], [-3.079, 4.618, -2.721], [-3.079, 7.696, -2.721], [0.0, 1.539, -2.721], [0.0, 4.618, -2.721], [1.539, 4.618, -1.633], [-1.539, 1.539, -1.633], [-1.539, 4.618, -1.633], [-1.539, 7.696, -1.633], [-4.618, 4.618, -1.633], [1.539, 6.157, -0.544], [-1.539, 3.079, -0.544], [-1.539, 6.157, -0.544], [-4.618, 3.079, -0.544], [1.539, 3.079, -0.544], [-3.079, 6.157, 0.544], [0.0, 0.0, 0.544], [0.0, 3.079, 0.544], [0.0, 6.157, 0.544], [-3.079, 3.079, 0.544], [-3.079, 7.696, 1.633], [0.0, 1.539, 1.633], [0.0, 4.618, 1.633], [-3.079, 1.539, 1.633], [-3.079, 4.618, 1.633], [-1.539, 4.618, 2.721], [-1.539, 7.696, 2.721], [-4.618, 4.618, 2.721], [1.539, 4.618, 2.721], [-1.539, 1.539, 2.721], [-1.539, 6.157, 3.81], [-4.618, 3.079, 3.81], [1.539, 3.079, 3.81], [1.539, 6.157, 3.81], [-1.539, 3.079, 3.81], [0.003, 3.078, 4.9], [-0.002, 6.147, 4.893], [-3.08, 3.081, 4.896], [-3.079, 6.16, 4.898], [0.003, -0.005, 4.896], [-0.015, 7.684, 5.971], [0.03, 1.534, 5.988], [-3.066, 4.628, 5.994], [-3.101, 7.696, 6.002], [-0.003, 4.615, 6.007], [-1.537, 1.518, 7.017], [-1.553, 7.696, 7.071], [-4.582, 4.626, 7.095], [-1.54, 4.625, 7.099], [1.52, 4.608, 7.11], [-1.526, 3.045, 8.097], [1.524, 6.158, 8.155], [-4.565, 3.091, 8.156], [-1.591, 6.165, 8.191], [1.544, 3.082, 8.253], [0.026, 0.096, 9.17], [-0.012, 6.521, 9.196], [-3.009, 2.743, 9.22], [-0.048, 2.758, 9.21], [-3.094, 6.299, 9.381], [-2.899, 7.937, 11.112], [-1.393, 3.322, 11.146], [0.332, 1.355, 11.3], [-0.976, 5.856, 11.286], [-3.431, 5.192, 11.674], [-3.618, 2.477, 11.963], [1.034, 4.028, 12.014], [1.217, 6.708, 12.268], [-5.38, 3.401, 13.582], [-0.813, 4.946, 13.637], [-2.527, 6.946, 13.589], [-0.979, 2.391, 13.706], [-3.158, 4.225, 14.492], [1.449, 5.74, 14.604], [1.332, 3.082, 14.593], [-0.242, 7.713, 14.624], [-2.843, 7.877, 16.049], [-1.302, 3.29, 16.084], [-1.144, 5.854, 16.134], [0.403, 1.218, 16.1], [1.065, 4.009, 17.031], [-3.559, 2.482, 17.016], [-3.43, 5.132, 17.076], [1.199, 6.678, 17.09], [-0.798, 4.953, 18.536], [-5.414, 3.414, 18.521], [-2.498, 6.997, 18.564], [-0.959, 2.386, 18.593], [-3.16, 4.21, 19.487], [1.451, 5.754, 19.507], [1.315, 3.097, 19.544], [-0.211, 7.708, 19.532], [-2.85, 7.882, 20.956], [-1.306, 3.275, 21.03], [-1.128, 5.844, 21.061], [0.363, 1.234, 21.049]]}, "structure_relaxed_in_r2scan": {"lattice_angstrom": [[3.079, 6.157, 0.0], [-6.157, 3.079, 0.0], [-2.046, 1.319, 36.668]], "species": ["Ga", "Ga", "Pd", "Pd", "Pd", "Pd", "Ga", "Ga", "Ga", "Pd", "Ga", "Pd", "Si", "Si", "Si", "Si", "Si", "C", "C", "C", "C", "C", "Si", "Si", "Si", "Si", "Si", "C", "C", "C", "C", "C", "Si", "Si", "Si", "Si", "Si", "C", "C", "C", "C", "C", "Si", "Si", "Si", "Si", "Si", "C", "C", "C", "C", "C", "Si", "Si", "Si", "Si", "Si", "C", "C", "C", "C", "C", "Si", "Si", "Si", "Si", "Si", "C", "C", "C", "C", "C", "Si", "Si", "Si", "Si", "Si", "C", "C", "C", "C", "C", "Si", "Si", "Si", "Si", "Si", "C", "C", "C", "C", "C", "Si", "Si", "Si", "Si", "Si", "C", "C", "C", "C", "C", "Si", "Si", "Si", "Si", "Si", "Pd", "Pd", "Ga", "Ga", "Pd", "Ga", "Ga", "Pd", "Pd", "Pd", "Ga", "Ga", "Ga", "Ga", "Pd", "Pd", "Pd", "Pd", "Ga", "Ga", "Ga", "Ga", "Pd", "Pd", "Pd", "Pd", "Ga", "Ga", "Ga", "Ga", "Pd", "Pd", "Pd", "Pd", "Ga", "Ga"], "cartesian_positions_angstrom": [[-1.519, 1.14, -14.803], [-3.055, 5.77, -14.681], [-1.362, 3.836, -14.69], [-2.912, 8.466, -14.614], [-3.336, 2.039, -13.331], [1.29, 3.63, -13.162], [-0.514, 5.653, -13.139], [-5.063, 4.089, -13.02], [-1.003, 2.73, -12.474], [1.79, 6.304, -12.224], [-2.601, 7.412, -12.246], [-2.758, 4.705, -12.16], [-4.324, 4.601, -10.385], [1.131, 4.633, -10.423], [-1.243, 7.698, -10.269], [-1.92, 1.513, -10.284], [-1.34, 4.615, -10.259], [1.522, 3.064, -9.358], [-4.609, 3.116, -9.27], [1.503, 6.129, -9.238], [-1.551, 3.051, -9.212], [-1.522, 6.168, -9.191], [3.065, 6.157, -8.212], [-3.09, 6.18, -8.201], [0.004, 3.031, -8.185], [-3.078, 3.096, -8.133], [-0.003, 6.145, -8.109], [-3.089, 7.704, -7.098], [0.002, 1.518, -7.082], [-3.088, 4.643, -7.078], [0.004, 4.582, -7.072], [-3.083, 1.547, -7.052], [-1.542, 4.616, -5.99], [1.541, 4.612, -5.992], [-4.622, 4.615, -5.988], [-1.552, 7.696, -5.989], [-1.536, 1.54, -5.984], [-4.621, 3.077, -4.897], [1.54, 3.076, -4.897], [1.539, 6.154, -4.899], [-1.54, 3.079, -4.896], [-1.541, 6.156, -4.899], [0.0, 6.157, -3.81], [-3.079, 3.079, -3.81], [-3.079, 6.157, -3.81], [0.0, 0.0, -3.81], [0.0, 3.079, -3.81], [-3.079, 1.539, -2.721], [-3.079, 4.618, -2.721], [-3.079, 7.696, -2.721], [0.0, 1.539, -2.721], [0.0, 4.618, -2.721], [1.539, 4.618, -1.633], [-1.539, 1.539, -1.633], [-1.539, 4.618, -1.633], [-1.539, 7.696, -1.633], [-4.618, 4.618, -1.633], [1.539, 6.157, -0.544], [-1.539, 3.079, -0.544], [-1.539, 6.157, -0.544], [-4.618, 3.079, -0.544], [1.539, 3.079, -0.544], [-3.079, 6.157, 0.544], [0.0, 0.0, 0.544], [0.0, 3.079, 0.544], [0.0, 6.157, 0.544], [-3.079, 3.079, 0.544], [-3.079, 7.696, 1.633], [0.0, 1.539, 1.633], [0.0, 4.618, 1.633], [-3.079, 1.539, 1.633], [-3.079, 4.618, 1.633], [-1.539, 4.618, 2.721], [-1.539, 7.696, 2.721], [-4.618, 4.618, 2.721], [1.539, 4.618, 2.721], [-1.539, 1.539, 2.721], [-1.539, 6.157, 3.81], [-4.618, 3.079, 3.81], [1.539, 3.079, 3.81], [1.539, 6.157, 3.81], [-1.539, 3.079, 3.81], [0.002, 3.082, 4.903], [-0.001, 6.149, 4.895], [-3.082, 3.081, 4.898], [-3.079, 6.161, 4.9], [0.002, -0.001, 4.899], [-0.015, 7.685, 5.968], [0.028, 1.539, 5.984], [-3.068, 4.628, 5.987], [-3.102, 7.699, 5.995], [-0.003, 4.618, 6.003], [-1.536, 1.524, 7.018], [-1.559, 7.697, 7.065], [-4.579, 4.628, 7.094], [-1.543, 4.623, 7.099], [1.518, 4.611, 7.112], [-1.528, 3.048, 8.092], [1.53, 6.165, 8.151], [-4.571, 3.091, 8.139], [-1.599, 6.162, 8.18], [1.541, 3.081, 8.255], [0.036, 0.068, 9.169], [-0.027, 6.52, 9.176], [-3.017, 2.749, 9.225], [-0.057, 2.805, 9.23], [-3.091, 6.3, 9.382], [-2.92, 7.946, 11.099], [-1.383, 3.352, 11.152], [0.33, 1.347, 11.298], [-0.958, 5.911, 11.307], [-3.416, 5.225, 11.752], [-3.588, 2.458, 11.979], [1.042, 4.047, 12.056], [1.237, 6.69, 12.329], [-5.34, 3.396, 13.55], [-0.816, 4.929, 13.6], [-2.521, 6.968, 13.616], [-0.979, 2.38, 13.721], [-3.159, 4.212, 14.521], [1.412, 5.715, 14.647], [1.327, 3.049, 14.612], [-0.245, 7.68, 14.66], [-2.864, 7.886, 16.014], [-1.322, 3.303, 16.043], [-1.157, 5.848, 16.135], [0.413, 1.21, 16.107], [1.076, 4.0, 17.041], [-3.54, 2.482, 17.028], [-3.412, 5.157, 17.11], [1.213, 6.7, 17.116], [-0.764, 4.923, 18.513], [-5.38, 3.387, 18.488], [-2.48, 6.992, 18.566], [-0.933, 2.377, 18.577], [-3.166, 4.216, 19.484], [1.451, 5.758, 19.507], [1.313, 3.081, 19.59], [-0.217, 7.679, 19.537], [-2.868, 7.904, 20.939], [-1.323, 3.296, 20.978], [-1.131, 5.851, 21.046], [0.351, 1.243, 21.016]]}}], "notes_on_the_results": {"notes": ["the search could add or remove atoms at the chemical potentials given, as if from a reservoir, and the interface energy includes what that gained; had the two crystals been their only source, with pure elements left over, the same cells would give 2.45 J/m², or less if those elements reacted in turn"]}, "run_times": ["structure search with the learned potential PET-MAD, 2 runs (142 to 143 atoms): 843 to 850 s each on 16 vCPUs (AMD EPYC).", "r²SCAN relaxation in our DFT code, 2 runs (142 to 143 atoms): 107 to 124 s each on 16 vCPUs (AMD EPYC).", "r²SCAN single point in our DFT code (142 atoms): 407 s on 16 vCPUs (AMD EPYC).", "r²SCAN single point in our DFT code (143 atoms): 158 s on 16 vCPUs (AMD EPYC)."]}